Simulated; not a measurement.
{"formula": "CoRu4Ga5", "space_group": "P4/mmm", "property": "altermagnetism and spin splitting", "method": {"name": "r²SCAN", "program": "dft", "known_error": "Its classing of a given order agreed with a second analysis for all 137 antiferromagnets in our tests, so it is as sure as the calculated order and structure."}, "notes": ["In the calculated order, spins are opposed in half of the Co–Co pairs at 2.98 Å and in all at 4.22 Å. The real crystal's pattern can be another.", "The remaining notes are on the crystal's structure and ground state.", "r²SCAN puts the magnetic metals Cr, Fe and Co too low in energy beside many of their compounds, so one that has been made can seem unstable, most of all where that element is among its competing phases.", "r²SCAN can give a metal moments that are too large, or that the real one lacks, and can choose the wrong order."], "caution": "The crystal's structure or ground state is in some doubt; see the notes after the results.", "values": {"is_altermagnet": false, "largest_spin_moment_within_a_sphere_μB": 0.88}, "structure": {"cell": {"a": 2.982, "c": 14.802}, "sites": [["Co", "1a", 0, 0, 0], ["Ru", "2g", 0, 0, 0.1934], ["Ru", "2g", 0, 0, 0.3982], ["Ga", "1d", 0.5, 0.5, 0.5], ["Ga", "2h", 0.5, 0.5, 0.094], ["Ga", "2h", 0.5, 0.5, 0.2962]], "relaxed_in": "r²SCAN", "starting_structure": "a calculated one from the Alexandria database"}, "ground_state": {"method": "r²SCAN", "program": "dft", "energy_above_hull_meV_per_atom": 35, "magnetic_order": "antiferromagnetic"}, "notes_on_the_results": {"notes": ["It isn't an altermagnet, since a translation takes one spin's atoms to the other's, which makes the two spins' bands the same at every k-point. None of the orders that were searched is one.", "The remaining notes are on the crystal's structure and ground state.", "In its magnetic order, a distortion strains the crystal by up to 0.4%, which is averaged out in the structure that is given."]}}